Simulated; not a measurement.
{"formula": "LaMgIn6", "space_group": "P4/mmm", "property": "electric field gradients and quadrupole couplings", "method": {"name": "r²SCAN", "program": "dft", "known_error": "In our tests on 74 crystals, 83 quadrupole couplings of various elements lay typically 10% from the measured ones, and within 25% four times in five, though small ones can be far off."}, "notes": ["The gradients are for atoms at rest. Vzz is the tensor's principal value of largest size. A coupling is the size of eQVzz/h, for the isotope's tabulated quadrupole moment Q (Stone, IAEA, INDC(NDS)-0833, 2021). A site's number counts its element's sites in the structure's order.", "Spin–orbit coupling is left out, which can move the gradients at and beside In. In our tests it moved some heavy elements' by next to nothing, and Bi's in Bi₂Se₃ by over half."], "caution": "Some of these results are doubtful; see the notes after them.", "structure": {"cell": {"a": 6.773, "c": 4.511}, "sites": [["La", "1a", 0, 0, 0], ["Mg", "1c", 0.5, 0.5, 0], ["In", "2f", 0, 0.5, 0], ["In", "4k", 0.2641, 0.2641, 0.5]], "relaxed_in": "r²SCAN", "starting_structure": "a calculated one from the Alexandria database"}, "values": {"sites": {"La": {"Vzz_1e21_V_per_m2": -0.91, "asymmetry": 0.0, "isotope": "139La", "quadrupole_coupling_size_MHz": 4.52, "highest_NQR_line_MHz": 0.969}, "Mg": {"Vzz_1e21_V_per_m2": -0.7, "asymmetry": 0.0, "isotope": "25Mg", "quadrupole_coupling_size_MHz": 3.38, "highest_NQR_line_MHz": 1.02}, "In1": {"Vzz_1e21_V_per_m2": -13.1, "asymmetry": 0.08, "Vzz_axis": "at right angles to c (towards a neighbouring La)", "isotope": "115In", "quadrupole_coupling_size_MHz": 245, "highest_NQR_line_MHz": 40.9}, "In2": {"Vzz_1e21_V_per_m2": 6.37, "asymmetry": 0.2, "Vzz_axis": "at right angles to c", "isotope": "115In", "quadrupole_coupling_size_MHz": 119, "highest_NQR_line_MHz": 19.8}}}, "ground_state": {"method": "r²SCAN", "program": "dft", "energy_above_hull_meV_per_atom": 60, "magnetic_order": "none"}, "notes_on_the_results": {"notes": ["By Löwdin's projections, In1's p orbital along the axis of Vzz holds 0.74 electrons, and the two across it 0.62 each on average; In2's p orbital along the axis of Vzz holds 0.59 electrons, and the two across it 0.74 each on average. These counts move charge from anions to cations, so they compare only between sites with like neighbours, and to about 0.03 electron. In our tests an imbalance of under 0.2 electron followed the gradient poorly.", "At La and Mg, a coarser mesh of k-points may change the gradient by up to a quarter, or by 0.04 × 10²¹ V/m² where it is small.", "The remaining notes are on the crystal's structure and ground state.", "The crystal's relaxation began in space group Cmmm with 8 atoms in the primitive cell, and ended within 0.03 Å of the higher symmetry of space group P4/mmm."]}, "run_times": {"this_property": ["r²SCAN single point with electric field gradients, 2 runs (8 atoms): 12 s (900 k-points) and 25 s (1,872 k-points) on 16 vCPUs (AMD EPYC).", "r²SCAN single point (8 atoms, 448 k-points): 36 s on 4 vCPUs (AMD EPYC).", "Together these used 12 vCPU-minutes."]}}